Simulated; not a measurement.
{"formula": "PdPt4Au", "space_group": "P4/mmm", "property": "orbital make-up of the electronic states", "method": {"name": "r²SCAN, with Löwdin's projections of the states", "program": "our DFT code", "known_error": "In our tests on 61 crystals, our DFT code and VASP agreed within 0.05 eV on a centre and 1 point on a share nine times in ten, but another choice of orbitals often changes a share by 10 to 60% of itself, and typically moves a centre by 0.1 eV, or by 0.3 for an early metal's d and 0.7 for a metal's p."}, "notes": ["Our DFT code projects the states on free atoms' orbitals, made orthogonal by Löwdin's method, and our own script averages over energy, so counts and shares are approximate.", "The values leave out spin–orbit coupling."], "caution": "The crystal's structure or ground state is in some doubt; see the notes after the results.", "structure": {"cell": {"a": 2.791, "c": 11.997}, "sites": [["Pd", "1a", 0, 0, 0], ["Pt", "2g", 0, 0, 0.3249], ["Pt", "2h", 0.5, 0.5, 0.1616], ["Au", "1d", 0.5, 0.5, 0.5]], "relaxed_in": "r²SCAN", "starting_structure": "a calculated one from the Alexandria database"}, "values": {"filled_shells": null, "shares_at_the_fermi_level_percent": null}, "ground_state": {"method": "r²SCAN", "program": "our DFT code", "energy_above_hull_meV_per_atom": 56, "magnetic_order": "ferromagnetic", "kind_of_order_is_decided_in_this_method": false}, "notes_on_the_results": {"notes": ["A run for this analysis departs from the ground state's: a moment differs by 0.16 μB. So one of the two isn't converged, or they are in different states. For that reason its figures, which follow, don't count as the crystal's values. Filled states per atom, of the shells that this analysis covers, with their centre, and in brackets their mean energies around the 10% and the 90% mark: Pd 4d, 9.2 electrons at −2.78 eV (−5.25 to −0.51); Pt 5d, 9.0 electrons at −3.12 eV (−5.83 to −0.54); Au 5d, 9.7 electrons at −4.26 eV (−6.35 to −1.59). Energies are from the Fermi level, and states are counted down to −12 eV. A shell may have gaps between its marks, and a little weight in a distant band can pull either one far out.", "A run for this analysis departs from the ground state's: a moment differs by 0.16 μB. So one of the two isn't converged, or they are in different states. For that reason its figures, which follow, don't count as the crystal's values. States at the Fermi level, per eV and per atom of each element: Pd 4d 1.494, Pt 5d 1.429 and Au 5d 0.242. So the states there are 19% Pd 4d, 73% Pt 5d, 3% Au 5d and 5% in other orbitals. All the states, of both spins, per eV and atom: 1.306 at the Fermi level. Below it they average 1.608 over 0.3 eV and 1.387 over 1.5 eV, and above it 1.079 and 0.480. Within 1.5 eV of the Fermi level, and averaged over about 0.1 eV, that density is highest (1.79) at −0.30 eV. It is lowest (0.25) at the upper end of that range.", "The remaining notes are on the crystal's structure and ground state.", "The magnetic order is undecided, since the lowest states are too close to rank with confidence. DFT often gives a metal weak moments that the real one lacks, so this one's may not be real."]}, "run_times": {"this_property": ["Our DFT code, r²SCAN single point with density of states, 4 runs (6 atoms, 3,174-point k-mesh for the density of states, spin-polarised): from 33 s (507 k-points) to 64 s (1,805 k-points) on 16 vCPUs (AMD EPYC), summing to 3.1 min."]}}